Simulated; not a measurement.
{"formula": "Nd3GaO6", "space_group": "Cmc2_1", "property": "refractive index and optical absorption", "method": {"name": "r²SCAN by independent particles, moved to HSE06's gap, without excitons, local fields, phonons or spin–orbit coupling", "program": "our DFT code"}, "notes": ["The 4f electrons of Nd are held in the core, so every transition from or to them is missing, and the real crystal can absorb light below these onsets.", "The remaining notes are on the crystal's structure and ground state.", "Nd is calculated as trivalent, with its 4f electrons held in the core, so their moment and levels are left out. Its PAW file is pslibrary's, regenerated with an added f projector that was set by agreement with VASP.", "The gap in r²SCAN is usually too narrow, but the 4f levels that are left out, above all Pr's and Tb's, can really lie inside a wide gap, and make the real one narrower still."], "values": {"refractive_index_at_long_wavelengths": 1.95, "electronic_permittivity": 3.79, "refractive_index_at_589_nm": 1.98, "refractive_index_at_589_nm_by_polarisation": {"along a": 1.97, "along b": 1.97, "along c": 1.99}, "birefringence_at_long_wavelengths": 0.023, "birefringence_at_589_nm": 0.025, "abbe_number": 42, "onset_of_direct_absorption_at_1_per_μm_eV": 5.53, "onset_above_band_gap_eV": 0.24, "onset_of_direct_absorption_at_10_per_μm_eV": 6.02, "direct_absorption_at_589_nm_per_μm": 0, "efficiency_of_an_ideal_solar_cell_0.5_μm_thick_by_direct_absorption_percent": 0.0}, "structure": {"cell": {"a": 9.224, "b": 11.56, "c": 5.605}, "sites": [["Nd", "4a", 0, 0.1041, 0], ["Nd", "8b", 0.1927, 0.3938, 0.0438], ["Ga", "4a", 0, 0.3081, 0.5778], ["O", "4a", 0, 0.285, 0.2524], ["O", "4a", 0, 0.4577, 0.7074], ["O", "8b", 0.1537, 0.2398, 0.7441], ["O", "8b", 0.1594, 0.0131, 0.2738]], "relaxed_in": "r²SCAN", "starting_structure": "a measured one from the Crystallography Open Database"}, "ground_state": {"method": "r²SCAN", "program": "our DFT code", "energy_above_hull_meV_per_atom": 0, "magnetic_order_without_4f_moments": "none"}, "notes_on_the_results": {"notes": ["Every transition is moved up by 0.98 eV, which makes the least direct gap 5.45 eV, as in HSE06. The band gap in HSE06 is 5.29 eV, and without phonons nothing is absorbed between the two.", "The transition across r²SCAN's least direct gap, at Γ, is allowed: its Kane energy 2|p|²/m is 1.19 eV, as a mean over polarisations (0.00 along a, 0.00 along b and 3.6 along c).", "Some polarisation reaches 1 per μm at 5.46 eV, and at 5.61 eV all of them do, a spread of 0.15 eV. By axis, it is first reached at 5.57 eV along a, 5.61 eV along b and 5.46 eV along c.", "Up to 12 eV, the mean ε₂, smoothed, has a peak of 6.1 at 10.1 eV.", "The onsets share the error of HSE06's gap. In our tests on crystals other than halides to which it gave 4 to 6 eV, HSE06 missed 14 measured band gaps by 0.4 eV on average, nearly always too narrow, and 28 edges of absorption by as much, either way."], "on_the_method": {"known_error": "We have no test with 4f electrons held in the core, and in our tests on 54 other crystals with direct gaps over 1.2 eV, it missed the refractive index measured below the gap by 3% on average."}}, "run_times": {"this_property": ["Our DFT code, HSE06 single point (20 atoms, 16 k-points): 26 s on 16 vCPUs (AMD EPYC).", "Our DFT code, r²SCAN single point with independent-particle optics, 2 runs (20 atoms, 54 k-points): 28 s (1 k-point for the optics, 66 empty bands) and 7.5 min (93 empty bands) on 4 vCPUs (AMD EPYC).", "Together these used 39 vCPU-minutes."]}}